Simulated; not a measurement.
{"formula": "SbSI", "space_group": "Pnma", "property": "relaxed structure and ground state", "method": {"name": "BLYP", "program": "dft", "in_general": "The crystal is relaxed with density functional theory in a plane-wave PAW code, using BLYP, a GGA functional, with spin. DFT starts from a learned potential's guess (PET-MAD or PET-OMat) where that lies near the starting structure, and from the starting structure too where the guess goes far. A few collinear magnetic orders are tried wherever a moment survives, and the relaxation keeps the starting symmetry unless such an order lowers it. All this is at 0 K, for perfectly ordered crystals, without zero-point energy, spin–orbit coupling, a Hubbard U or long-range dispersion forces.", "caveats": ["Spin–orbit coupling, which is left out, may narrow this gap. In our tests on 207 iodides, pooled over methods from PBE and r²SCAN to hybrids and G₀W₀, it took 0.2 eV off the gap in the median, and up to 0.5."]}, "caution": "Some of these results are doubtful; see the notes after them.", "structure": {"cell": {"a": 12.086, "b": 4.291, "c": 13.047}, "sites": [["Sb", "4c", 0.0338, 0.25, 0.1194], ["S", "4c", 0.3775, 0.25, 0.5046], ["I", "4c", 0.0854, 0.25, 0.7418]], "relaxed_in": "BLYP", "starting_structure": "a measured one from the Crystallography Open Database", "before_relaxation": {"space_group": "Pnma", "cell": {"a": 8.52, "b": 4.1, "c": 10.13}, "sites": [["Sb", "4c", 0.1189, 0.25, 0.1243], ["S", "4c", 0.3404, 0.25, 0.4502], ["I", "4c", 0.008, 0.25, 0.6724]]}}, "values": {"volume_Å3_per_atom": 56.39, "density_g_per_cm3": 2.76, "formation_energy_eV_per_atom": -0.3, "band_gap_eV": 1.8, "least_direct_gap_eV": 1.83, "magnetic_order": "none"}, "measured": ["The calculation began from the structure of COD 1537520 (Kikuchi et al., Journal of the Physical Society of Japan 23, 337, 1967)."], "notes_on_the_results": {"notes": ["Relaxed SbSI: space group Pnma, 12 atoms in the primitive cell, 56.39 Å³ per atom, 2.76 g/cm³", "Neighbours: Sb has 3 S (1 at 2.49 and 2 at 2.83 Å) and 2 I at 3.16 Å [SbS₃I₂ square pyramid]. S has 3 Sb (1 at 2.49 and 2 at 2.83 Å). I has 2 Sb at 3.16 Å (86° apart). The shortest Sb–Sb distance is 3.87 Å.", "The strongest bonds, judged by their lengths, form chains, and the shortest contact between those is S–I at 4.69 Å.", "DFT ends in this structure from a learned potential's guess, which lay near the starting structure.", "Formation energy: −0.300 eV per atom, from rhombohedral Sb (space group R-3m), orthorhombic S₈ (space group Fddd) and solid I₂ (space group Cmce).", "Magnetism: no moments survive from a start with parallel spins.", "Band gap (BLYP): 1.80 eV, indirect, from a point near k = (0.39, 0.17, 0.06) to Γ. The least direct gap is 1.83 eV, at Γ. Spin–orbit coupling, which is left out, may narrow this gap. In our tests on 207 iodides, pooled over methods from PBE and r²SCAN to hybrids and G₀W₀, it took 0.2 eV off the gap in the median, and up to 0.5. Here k is in the reciprocal axes of the conventional cell."], "on_the_method": {"caveats": ["Its layers, chains or molecules are all but unbound in this functional, so its volume probably depends on where the relaxation stopped."]}}, "run_times": {"this_calculation": ["BLYP single point (12 atoms, 36 k-points, spin-polarised): 26 s on 4 vCPUs (Intel Xeon).", "BLYP relaxation, unconverged (12 atoms, 36 k-points, 30 steps): 6.4 min on 4 vCPUs (Intel Xeon).", "BLYP relaxation (12 atoms, 20 k-points, 4 steps): 59 s on 4 vCPUs (Intel Xeon).", "BLYP relaxation (12 atoms, 81 k-points, 2 steps): 9 s on 16 vCPUs (AMD EPYC).", "BLYP single point with band energies (12 atoms, 20 k-points, bands at 55 k-points): 14 s on 16 vCPUs (AMD EPYC).", "BLYP single point with band energies, 2 runs (12 atoms, 20 k-points): 17 s (bands at 10 k-points) and 22 s (bands at 14 k-points) on 4 vCPUs (AMD EPYC).", "Together these used 40 vCPU-minutes."]}}